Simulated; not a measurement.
{"formula": "CaPuBr4", "space_group": "C2/m", "property": "band gap", "method": {"name": "HSE06, without phonons or spin–orbit coupling", "program": "dft", "known_error": "We have no test on such magnets, and in our tests on four magnetic dioxides of actinides HSE06 missed the measured gap by 0.3 eV on average."}, "notes": ["The least direct gap is taken within one spin.", "HSE06 with spin–orbit coupling isn't set up here for magnets.", "Spin–orbit coupling, which is left out, splits a partly filled f shell, and may change this gap markedly.", "Coordinates of k are in the reciprocal axes of the conventional cell.", "The remaining notes are on the crystal's structure and ground state.", "A partly filled 5f shell has several states in r²SCAN, and a calculation can end in one that is up to 0.1 eV per atom above the lowest, with another gap and another ranking of the magnetic orders. In our tests, r²SCAN's volumes for metals with moments on plutonium ran from 6% too small to 10% too large. In our tests, r²SCAN put plutonium's dihalides, Pu₂Cl₅ and Pu₂Br₅ 50 to 150 meV per atom below mixtures of the metal and the trihalide. That is doubtful, since a study of the phase diagram of Pu and PuCl₃ found no lower chloride (Los Alamos report LADC-5728).", "The ground state's moments on plutonium are the spins alone, without the orbital moments that spin–orbit coupling brings. The real moments on plutonium, and their order, may be quite different, and in many such metals they vanish.", "DFT can miss strong correlation in the 5f bands of plutonium, so the real states at the Fermi level may be quite different.", "Without a U, r²SCAN+rVV10 can turn an insulating oxide or halide with moments into a metal.", "r²SCAN+rVV10 can give a metal moments that are too large, or that the real one lacks, and can choose the wrong order."], "caution": "The crystal's structure or ground state is in some doubt; see the notes after the results.", "values": {"band_gap_eV": 1.07, "gap_type": "indirect", "valence_top_at": "Γ", "conduction_bottom_at": "zone-boundary point k = (1, 0, 0)", "least_direct_gap_eV": 1.11, "least_direct_gap_at": "zone-boundary point k = (1, 0, 0)", "band_gap_with_spin_orbit_eV": null}, "structure": {"cell": {"a": 12.57, "b": 4.266, "c": 7.57, "beta": 101.82}, "sites": [["Ca", "2a", 0, 0, 0], ["Pu", "2d", 0, 0.5, 0.5], ["Br", "4i", 0.1299, 0, 0.363], ["Br", "4i", 0.3742, 0, 0.1163]], "relaxed_in": "r²SCAN+rVV10", "starting_structure": "a calculated one from the Alexandria database"}, "ground_state": {"method": "r²SCAN+rVV10", "program": "dft", "energy_above_hull_meV_per_atom": 35, "band_gap_eV": 0.0, "band_gap_with_spin_orbit_eV": 0.0, "magnetic_order": "ferromagnetic", "kind_of_order_is_decided_in_this_method": false}, "notes_on_the_results": {"notes": ["Both edges belong to the majority spin.", "The structure was relaxed as a metal's, since r²SCAN+rVV10 leaves it no gap.", "The remaining notes are on the crystal's structure and ground state.", "The magnetic order is undecided, since the lowest states are too close to rank with confidence.", "Spin–orbit coupling takes the ground state's density of states at the Fermi level from 0.07 to 0.31 per eV per atom."]}, "run_times": {"this_property": ["HSE06 single point with band energies, 2 runs (6 atoms, 80 k-points, bands at 5 k-points, spin-polarised): 2.9 to 7.2 min each on 16 vCPUs (Intel Xeon).", "PBEsol+U single point, 2 runs (6 atoms, 16 k-points, spin-polarised): 8 s each on 4 vCPUs (Intel Xeon).", "PBEsol+U search for the lowest filling of the orbitals (6 atoms, 16 k-points, spin-polarised, light settings): 15 s on 4 vCPUs (Intel Xeon).", "Together these used 2.7 vCPU-hours."]}}